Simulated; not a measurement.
{"series": "Guests put into the same voids of amorphous Ru₄₆W₂₈N₂₆, in which only the guest changes", "guest": "Sn", "host": "amorphous Ru₄₆W₂₈N₂₆", "what": "One extra Sn atom, put in turn into each cell's roomiest void and the roomiest that lies 4.5 Å or more from that, and the lowest way that was found out of the place in which it comes to rest. That can be the site of a host atom, which it has pushed away. These are single hops, often uphill or with neighbours moving too, and not a path across the film.", "method": "Plane-wave PAW DFT in our DFT code, in neutral cells at the host's own lattice, with a Gaussian smearing of 0.1 eV and no vibrational terms. r²SCAN relaxed the atoms to about 0.025 eV/Å, and ran climbing-image elastic bands to 0.06, at the one k-point (¼, ¼, ¼) and without the program's default test that a top has only one unstable direction. Its energies are single points with a search for lower electronic states, on a shifted 2×2×2 mesh, with a smooth cutoff centred on 510 eV, and are extrapolated to no smearing. PBEsol and RPBE have the same structures, scaled to the host's volume in that functional, with no relaxation or search of their own, so a very low barrier can come out negative. They start from r²SCAN's state, or for a foreign guest from V to Ni afresh, with a moment on it.", "search": "The learned potential PET-MAD-S 1.6 let the guest fall, up to six times, to any lower state that it found within 2 Å or behind a barrier under 0.3 eV. It then pulled it in up to 16 directions until it rested in a well 2 Å or more away, and relaxed up to six of those paths. r²SCAN ran up to four of the lowest. From r²SCAN's start, another learned potential then made bands to up to 32 points around the guest, and r²SCAN ran up to three of the lowest. Where r²SCAN met a lower start, both searches proposed again from there, for up to six rounds in all. r²SCAN's lowest band from the last start that moves the guest 1.8 Å or more is given, with any that ends in a well preferred.", "definitions": "The solution energy is the cell's with the guest, less the host's and that of an atom of the guest's element. Where the host relaxed to a lower state once the guest was taken out, that state is the reference (host_settled_by_eV). The barrier is the path's top over its start, and the top over the element is the sum of those two. Any settling of the glass along the path counts in its top and end. An element's reference is its crystal, relaxed in each functional: white (β) Sn. A rate is (kT/h) exp(−barrier/kT), with that prefactor assumed, for a guest that is already at the start. It ignores the hop back, and so is no rate of diffusion. Neighbours lie within 0.45 Å of the sum of the two covalent radii. Charges and volumes are Bader's, and are null where the program warned of unstable basins at or beside the guest, and for Be, whose charges proved erratic. Moments are Hirshfeld's, and in a host that is otherwise no magnet a small one on the cell alone may be an artefact. atoms_near lists those within 3.6 Å of the guest, by their x, y and z from it in Å. band is at the one k-point, and gives each image's distance of the guest from its start in Å, and its energy in eV. Of the other bands, an unfinished one was usually stopped as too high, so its top is no saddle, and one to no well ends under 0.05 eV below its top. band's_warnings are the program's own codes. estimated_change_at_a_relaxed_volume_eV comes from the pressures and the bulk modulus, and isn't included in any value.", "lab_check": "This missed its check. It rests on three loose measurements of Cu's activation energy, with a mark of 25% on average. The last probably includes the energy of solution, and our mean top over the element is 58% under it. We found no value that we could use for amorphous Ta–N, Ta–Si–N, Ti–Si–N, W–N or a carbide. In 32 scored cases in metallic glasses the same barrier was on average 53% off, and too low in all. So these single hops' barriers and rates shouldn't be taken for those of long-range diffusion. No solution energy was checked.", "known_errors": "Sites differ, so in nitrides and carbides a case's mean solution energy has a standard error of about 0.24 eV (34% of its typical size), and its mean barrier one of 0.23 eV (18%). In other hosts those are 0.16 eV (26%) and 0.18 eV (16%). A missed path leaves a barrier too high, and a missed site leaves a solution energy too high and usually its barrier too low. A settling of the glass that no run exposed counts as binding, and leaves a solution energy too low. The later rounds of the search lowered the first round's top by over 0.1 eV in 161 of 791 voids. In 5% of hops the motion across the top is chiefly the host's, so the barrier of the guest's own step may differ. In 15 cases, a search twice as hard from another seed moved 90 solution energies by a mean of 0.24 eV (31% of their mean size): 22 down and 14 up by over 0.1 eV, and at worst by 2.0. It moved 88 barriers by a mean of 0.29 eV (22% of their mean size): 22 down and 24 up by over 0.1 eV, and at worst by 2.5. It moved those 15 cases' mean barriers by a mean of 0.16 eV (12% of their mean size). Going from the one k-point to the mesh moved 1309 barriers of voids and vacancies by a mean of 0.05 eV (5% of their mean size), and a 3×3×3 mesh then moved 16 voids' barriers by a mean of 0.02 eV (1% of their mean size). VASP's r²SCAN, on the same structures, differed from 23 barriers by a mean of 0.005 eV (0.5% of their mean size). The test of a top's order left 13 voids' barriers unchanged, 12 of them in metallic glasses. Three more, in trial cells of nitrides, gave no comparison, as the repeat found a lower start. No larger cell was tried.", "the_host": {"cells": "3 periodic cells with no surface, chosen from four or five for a low energy and no strong Bragg peak, though so small a cell can be partly ordered or demixed. Learned potentials quenched them from the melt (NEP89, under 1 GPa, at about 9 and 30 K/ps; PET-MAD-S 1.6 at about 200 K/ps), with springs to keep hot anions from pairing. The learned PET-MAD-S 1.6 annealed each briefly and kept whichever of 400 or more local disturbances, swaps of unlike atoms among them, lowered it, and r²SCAN relaxed it to about zero stress. Such a glass can still settle further, and a deposited film can be more porous, less pure or crystalline.", "atoms_in_a_cell": {"N": 28, "Ru": 50, "W": 30}, "in_r²SCAN_without_spin": {"density_g_cm3": 13.04, "one_cell's_rough_bulk_modulus_GPa": 260, "states_at_the_Fermi_level_per_eV_and_atom": 0.58, "mean_Bader_charges_e": {"N": -1.32, "Ru": -0.07, "W": 1.34}}}, "over_the_voids": {"solution_energy_eV": {"count": 6, "mean": {"r²SCAN": 0.49, "PBEsol": 0.36, "RPBE": 0.68}, "r²SCAN's_range": [-0.34, 1.53], "r²SCAN's_standard_error": 0.25, "methods'_agreement_beyond_0.05_eV": {"on_each_member's_sign": {"agree": 6, "disagree": 0}, "on_each_pair's_order": {"agree": 13, "disagree": 1, "too_close_to_tell": 1}}}, "barrier_eV": {"count": 6, "mean": {"PBEsol": 1.66, "RPBE": 1.52}, "r²SCAN's_range": [0.57], "r²SCAN's_standard_error": 0.36, "methods'_agreement_beyond_0.05_eV": {"on_each_member's_sign": {"agree": 6, "disagree": 0}, "on_each_pair's_order": {"agree": 14, "disagree": 1}}}, "top_over_the_element_eV": {"count": 6, "mean": {"r²SCAN": 2.12, "PBEsol": 2.02, "RPBE": 2.21}, "r²SCAN's_standard_error": 0.37, "methods'_agreement_beyond_0.05_eV": {"on_each_member's_sign": {"agree": 6, "disagree": 0}, "on_each_pair's_order": {"agree": 13, "disagree": 2}}}}, "voids": [{"cell": 1, "doubts": ["Some of these results are doubtful; see the notes after them."], "solution_energy_eV": {"r²SCAN": 0.73, "PBEsol": 0.47, "RPBE": 0.88}, "barrier_eV": {"r²SCAN": 1.04, "PBEsol": 1.46, "RPBE": 1.0}, "top_over_the_element_eV": {"r²SCAN": 1.76, "PBEsol": 1.93, "RPBE": 1.87}, "end_over_start_eV": {"r²SCAN": 0.5, "PBEsol": 0.71, "RPBE": 0.47}, "log10_of_the_hop's_rate_per_s": {"100 °C": {"r²SCAN": -1.1, "PBEsol": -6.8, "RPBE": -0.6, "spread": 6.2}, "400 °C": {"r²SCAN": 5.4, "PBEsol": 2.2, "RPBE": 5.7, "spread": 3.5}}, "in_r²SCAN": {"start's_distance_from_the_void_Å": 1.2, "at_the_start": {"neighbours": {"N": {"count": 2, "shortest_Å": 2.36, "mean_Å": 2.45}, "Ru": {"count": 3, "shortest_Å": 2.66, "mean_Å": 2.72}, "W": {"count": 5, "shortest_Å": 2.74, "mean_Å": 3.05}}, "charge_e": 0.62, "volume_Å³": 18.0, "moment_μB": 0.0, "atoms_near": "N -0.83 1.46 -1.66; N 0.81 -0.41 2.36; Ru -2.10 0.69 1.48; Ru 2.15 -0.26 -1.66; W 1.24 -2.03 1.36; Ru 2.36 1.38 0.46; W -0.69 2.82 -0.11; N -3.01 -0.25 -0.14; W -0.10 0.33 -3.09; W 0.25 1.56 2.71; N 0.63 -3.13 -0.24; N 1.40 2.91 -0.42; N -1.83 -2.59 -1.01; W -2.77 1.13 -1.56; Ru -0.93 -0.99 3.09; N 0.96 -1.37 -3.03"}, "host_atoms_displaced_over_1_Å_at_the_start": {"N": 1}, "rise_in_the_cell's_pressure_on_insertion_GPa": 2.96, "estimated_change_at_a_relaxed_volume_eV": {"solution_energy": -0.15, "barrier": -0.25}, "at_the_top": {"neighbours": {"Ru": {"count": 7, "shortest_Å": 2.53, "mean_Å": 2.74}, "W": {"count": 3, "shortest_Å": 2.7, "mean_Å": 3.11}}, "charge_e": 0.47, "volume_Å³": 17.4, "moment_μB": 0.0, "atoms_near": "Ru 1.34 1.10 1.84; Ru 1.29 -1.94 -1.17; Ru -0.36 -1.10 2.33; Ru -1.52 1.30 1.82; W -1.45 -0.30 -2.26; N 0.48 -0.89 -2.61; Ru -1.28 -2.51 -0.25; Ru -0.05 2.84 0.26; N -1.13 1.65 -2.26; Ru -3.00 -0.46 -0.01; W 3.23 0.11 -0.18; Ru 2.49 -1.81 1.41; W -2.60 2.00 -0.90; N 2.93 1.74 0.74"}, "moving_most_across_the_top": "N, 7.5 Å from the guest", "at_the_end": {"neighbours": {"N": {"count": 1, "shortest_Å": 2.52, "mean_Å": 2.52}, "Ru": {"count": 7, "shortest_Å": 2.53, "mean_Å": 2.72}, "W": {"count": 2, "shortest_Å": 2.78, "mean_Å": 3.0}}, "charge_e": 0.66, "volume_Å³": 15.9, "moment_μB": 0.0}, "jump_Å": 3.45, "neighbours_left_behind": 8, "other_atoms_that_moved_over_1_Å": [], "band": [[0.0, 0.0], [0.1, 0.15], [0.7, 0.33], [1.8, 0.74], [2.8, 0.91], [3.3, 0.91], [3.3, 0.94], [3.3, 0.65], [3.5, 0.46]], "other_bands'_tops_eV": ["1.02", "1.97 (unfinished)", "2.16 (unfinished)"], "moved_with_spin": false, "rise_in_the_cell's_pressure_from_start_to_top_GPa": 1.91}, "notes_on_the_results": {"doubts": ["The motion across the top is chiefly that of other atoms, so the barrier of the hopping atom's own step may differ."]}}, {"cell": 1, "solution_energy_eV": {"r²SCAN": 0.26, "PBEsol": 0.06, "RPBE": 0.51}, "barrier_eV": {"r²SCAN": 1.91, "PBEsol": 1.79, "RPBE": 1.66}, "top_over_the_element_eV": {"r²SCAN": 2.17, "PBEsol": 1.85, "RPBE": 2.17}, "end_over_start_eV": {"r²SCAN": 1.85, "PBEsol": 1.8, "RPBE": 1.59}, "log10_of_the_hop's_rate_per_s": {"100 °C": {"r²SCAN": -12.9, "PBEsol": -11.3, "RPBE": -9.5, "spread": 3.4}, "400 °C": {"r²SCAN": -1.1, "PBEsol": -0.3, "RPBE": 0.7, "spread": 1.8}}, "in_r²SCAN": {"start's_distance_from_the_void_Å": 1.6, "at_the_start": {"neighbours": {"N": {"count": 2, "shortest_Å": 2.27, "mean_Å": 2.35}, "Ru": {"count": 5, "shortest_Å": 2.56, "mean_Å": 2.84}, "W": {"count": 3, "shortest_Å": 3.16, "mean_Å": 3.24}}, "charge_e": 0.89, "volume_Å³": 18.1, "moment_μB": 0.0}, "host_atoms_displaced_over_1_Å_at_the_start": {"N": 1, "Ru": 1}, "rise_in_the_cell's_pressure_on_insertion_GPa": 2.24, "estimated_change_at_a_relaxed_volume_eV": {"solution_energy": -0.08, "barrier": 0.01}, "at_the_top": {"neighbours": {"N": {"count": 1, "shortest_Å": 2.39, "mean_Å": 2.39}, "Ru": {"count": 5, "shortest_Å": 2.49, "mean_Å": 2.82}, "W": {"count": 4, "shortest_Å": 2.77, "mean_Å": 3.04}}, "charge_e": 0.62, "volume_Å³": 17.5, "moment_μB": 0.0}, "moving_most_across_the_top": "the guest", "at_the_end": {"neighbours": {"Ru": {"count": 4, "shortest_Å": 2.5, "mean_Å": 2.63}, "W": {"count": 3, "shortest_Å": 2.72, "mean_Å": 2.81}}, "charge_e": 0.51, "volume_Å³": 17.3, "moment_μB": 0.0, "cell's_moment_μB": 0.6}, "jump_Å": 2.5, "neighbours_left_behind": 7, "other_atoms_that_moved_over_1_Å": ["N 1.1"], "band": [[0.0, 0.0], [0.0, 0.06], [0.1, 0.17], [0.1, 0.32], [0.1, 0.47], [0.3, 0.68], [0.9, 1.16], [1.5, 1.79], [2.0, 1.95], [2.5, 1.87]], "other_bands'_tops_eV": ["2.11 (unfinished)", "2.19 (unfinished)", "2.52 (unfinished)", "3.07 (unfinished)", "2.86 (unfinished)"], "moved_with_spin": false, "rise_in_the_cell's_pressure_from_start_to_top_GPa": -0.08}}, {"cell": 2, "solution_energy_eV": {"r²SCAN": 0.47, "PBEsol": 0.54, "RPBE": 0.75}, "barrier_eV": {"PBEsol": 2.92, "RPBE": 2.76}, "top_over_the_element_eV": {"PBEsol": 3.47, "RPBE": 3.51}, "end_over_start_eV": {"PBEsol": 1.17, "RPBE": 1.07}, "log10_of_the_hop's_rate_per_s": {"100 °C": {"r²SCAN": -27.9, "PBEsol": -26.6, "RPBE": -24.4, "spread": 3.5}, "400 °C": {"r²SCAN": -9.5, "PBEsol": -8.8, "RPBE": -7.5, "spread": 2.0}}, "in_r²SCAN": {"start's_distance_from_the_void_Å": 1.0, "at_the_start": {"neighbours": {"Ru": {"count": 8, "shortest_Å": 2.63, "mean_Å": 2.83}, "W": {"count": 3, "shortest_Å": 2.89, "mean_Å": 3.02}}, "charge_e": 0.42, "volume_Å³": 16.4, "moment_μB": 0.0}, "host_atoms_displaced_over_1_Å_at_the_start": {"N": 2, "Ru": 1, "W": 1}, "rise_in_the_cell's_pressure_on_insertion_GPa": 3.46, "estimated_change_at_a_relaxed_volume_eV": {"solution_energy": -0.21, "barrier": -0.19}, "at_the_top": {"neighbours": {"Ru": {"count": 7, "shortest_Å": 2.5, "mean_Å": 2.85}, "W": {"count": 2, "shortest_Å": 2.94, "mean_Å": 3.01}}, "charge_e": 0.45, "volume_Å³": 18.6, "moment_μB": 0.0}, "moving_most_across_the_top": "the guest", "at_the_end": {"neighbours": {"Ru": {"count": 10, "shortest_Å": 2.65, "mean_Å": 2.91}, "W": {"count": 3, "shortest_Å": 2.98, "mean_Å": 3.19}}, "charge_e": 0.61, "volume_Å³": 16.6, "moment_μB": 0.0}, "jump_Å": 2.63, "neighbours_left_behind": 5, "other_atoms_that_moved_over_1_Å": ["Ru 2.6", "N 1.8", "N 1.6", "W 1.4", "Ru 1.2", "N 1.2", "W 1.1", "N 1.0"], "band": [[0.0, 0.0], [0.2, 0.44], [0.2, 0.5], [0.2, 0.47], [0.2, 0.99], [0.3, 1.47], [0.4, 1.74], [0.9, 2.52], [1.9, 3.1], [2.6, 1.62], [2.6, 1.21]], "other_bands'_tops_eV": ["3.59", "4.14", "4.17", "3.33 (to no well)", "3.35 (to no well)", "4.68 (unfinished)"], "moved_with_spin": false, "rise_in_the_cell's_pressure_from_start_to_top_GPa": 1.33}}, {"cell": 2, "doubts": ["Some of these results are doubtful; see the notes after them."], "solution_energy_eV": {"r²SCAN": 1.53, "PBEsol": 1.3, "RPBE": 1.56}, "end_over_start_eV": {"PBEsol": 1.04, "RPBE": 0.95}, "log10_of_the_hop's_rate_per_s": {"100 °C": {"r²SCAN": -2.7, "PBEsol": -4.1, "RPBE": -2.3, "spread": 1.8}, "400 °C": {"r²SCAN": 4.5, "PBEsol": 3.7, "RPBE": 4.7, "spread": 1.0}}, "in_r²SCAN": {"start's_distance_from_the_void_Å": 2.6, "at_the_start": {"neighbours": {"Ru": {"count": 8, "shortest_Å": 2.54, "mean_Å": 2.86}, "W": {"count": 3, "shortest_Å": 2.99, "mean_Å": 3.06}}, "charge_e": 0.55, "volume_Å³": 16.5, "moment_μB": 0.0}, "host_atoms_displaced_over_1_Å_at_the_start": {"Ru": 1}, "rise_in_the_cell's_pressure_on_insertion_GPa": 3.67, "estimated_change_at_a_relaxed_volume_eV": {"solution_energy": -0.23, "barrier": -0.07}, "at_the_top": {"neighbours": {"Ru": {"count": 8, "shortest_Å": 2.61, "mean_Å": 2.77}, "W": {"count": 1, "shortest_Å": 3.43, "mean_Å": 3.43}}, "charge_e": 0.64, "volume_Å³": 16.3, "moment_μB": 0.0, "atoms_near": "Ru -2.03 -1.60 -0.33; Ru -0.77 -0.88 2.34; Ru 2.08 1.33 0.95; Ru 1.79 0.85 -1.76; Ru 1.85 -1.55 1.19; N 1.05 -1.03 -2.51; Ru -0.30 2.60 1.30; N -2.13 2.00 0.36; Ru -0.24 2.65 -1.27; Ru 0.44 -2.94 -0.84; N -2.65 -0.75 1.42; N -1.33 1.45 -2.53; W 2.72 -1.52 -1.45; W -2.45 1.10 2.25"}, "moving_most_across_the_top": "Ru, 2.6 Å from the guest", "at_the_end": {"neighbours": {"Ru": {"count": 8, "shortest_Å": 2.6, "mean_Å": 2.83}, "W": {"count": 2, "shortest_Å": 3.39, "mean_Å": 3.4}}, "charge_e": 0.73, "volume_Å³": 16.4, "moment_μB": 0.0}, "jump_Å": 2.19, "neighbours_left_behind": 7, "other_atoms_that_moved_over_1_Å": ["Ru 1.8", "Ru 1.2", "N 1.2", "Ru 1.1"], "band": [[0.0, 0.0], [0.3, 0.22], [0.8, 0.63], [1.6, 0.11], [1.6, -0.24], [1.9, -0.37], [1.8, 0.14], [1.9, 0.63], [2.2], [2.2, 0.65], [2.2, 0.77]], "band's_warnings": ["neb_end_point"], "other_bands'_tops_eV": ["1.40", "1.40 (to no well)", "2.75 (unfinished)", "3.20 (unfinished)"], "moved_with_spin": false, "rise_in_the_cell's_pressure_from_start_to_top_GPa": 0.53}, "notes_on_the_results": {"doubts": ["Between its ends the band dips 0.4 eV below both, so the barrier isn't that of leaving the lowest state on the way."]}}, {"cell": 3, "solution_energy_eV": {"PBEsol": 0.2, "RPBE": 0.6}, "barrier_eV": {"r²SCAN": 0.57, "PBEsol": 0.62, "RPBE": 0.42}, "top_over_the_element_eV": {"PBEsol": 0.82, "RPBE": 1.03}, "end_over_start_eV": {"r²SCAN": 0.4, "PBEsol": 0.48, "RPBE": 0.42}, "log10_of_the_hop's_rate_per_s": {"100 °C": {"r²SCAN": 5.2, "PBEsol": 4.5, "RPBE": 7.2, "spread": 2.7}, "400 °C": {"r²SCAN": 8.9, "PBEsol": 8.5, "RPBE": 10.0, "spread": 1.5}}, "in_r²SCAN": {"start's_distance_from_the_void_Å": 1.0, "at_the_start": {"neighbours": {"N": {"count": 1, "shortest_Å": 2.32, "mean_Å": 2.32}, "Ru": {"count": 4, "shortest_Å": 2.5, "mean_Å": 2.77}, "W": {"count": 3, "shortest_Å": 2.85, "mean_Å": 3.08}}, "charge_e": 0.82, "volume_Å³": 17.4, "moment_μB": 0.0}, "host_atoms_displaced_over_1_Å_at_the_start": {"N": 2, "Ru": 1}, "rise_in_the_cell's_pressure_on_insertion_GPa": 3.47, "estimated_change_at_a_relaxed_volume_eV": {"solution_energy": -0.22, "barrier": -0.16}, "at_the_top": {"neighbours": {"N": {"count": 1, "shortest_Å": 2.42, "mean_Å": 2.42}, "Ru": {"count": 4, "shortest_Å": 2.49, "mean_Å": 2.68}, "W": {"count": 2, "shortest_Å": 2.92, "mean_Å": 3.09}}, "charge_e": 0.74, "volume_Å³": 18.7, "moment_μB": 0.0}, "moving_most_across_the_top": "Ru, 3.5 Å from the guest", "at_the_end": {"neighbours": {"N": {"count": 1, "shortest_Å": 2.16, "mean_Å": 2.16}, "Ru": {"count": 6, "shortest_Å": 2.5, "mean_Å": 2.78}, "W": {"count": 1, "shortest_Å": 3.18, "mean_Å": 3.18}}, "charge_e": 0.83, "volume_Å³": 17.5, "moment_μB": 0.0}, "jump_Å": 2.2, "neighbours_left_behind": 5, "other_atoms_that_moved_over_1_Å": ["N 1.6", "Ru 1.6"], "band": [[0.0, 0.0], [0.2, 0.33], [0.6, 0.14], [1.1, 0.13], [1.3], [1.5, 0.22], [1.8, 0.0], [1.9, 0.17], [2.0, 0.24], [2.2, 0.31]], "band's_warnings": ["neb_end_point"], "other_bands'_tops_eV": ["0.72", "2.84 (unfinished)"], "moved_with_spin": false, "rise_in_the_cell's_pressure_from_start_to_top_GPa": 1.16}}, {"cell": 3, "doubts": ["Some of these results are doubtful; see the notes after them."], "solution_energy_eV": {"r²SCAN": -0.34, "RPBE": -0.2}, "barrier_eV": {"r²SCAN": 2.08, "PBEsol": 1.9, "RPBE": 2.17}, "top_over_the_element_eV": {"r²SCAN": 1.74, "PBEsol": 1.52, "RPBE": 1.97}, "end_over_start_eV": {"r²SCAN": 2.06, "PBEsol": 1.8, "RPBE": 2.16}, "log10_of_the_hop's_rate_per_s": {"100 °C": {"r²SCAN": -15.2, "PBEsol": -12.8, "RPBE": -16.5, "spread": 3.7}, "400 °C": {"r²SCAN": -2.4, "PBEsol": -1.1, "RPBE": -3.1, "spread": 2.0}}, "in_r²SCAN": {"start's_distance_from_the_void_Å": 0.8, "at_the_start": {"neighbours": {"Ru": {"count": 6, "shortest_Å": 2.52, "mean_Å": 2.77}, "W": {"count": 4, "shortest_Å": 2.71, "mean_Å": 3.12}}, "charge_e": 0.49, "volume_Å³": 17.9, "moment_μB": 0.0}, "host_atoms_displaced_over_1_Å_at_the_start": {"N": 3, "Ru": 1}, "rise_in_the_cell's_pressure_on_insertion_GPa": 4.19, "estimated_change_at_a_relaxed_volume_eV": {"solution_energy": -0.32, "barrier": 0.19}, "at_the_top": {"neighbours": {"Ru": {"count": 5, "shortest_Å": 2.59, "mean_Å": 2.74}, "W": {"count": 3, "shortest_Å": 2.81, "mean_Å": 2.94}}, "charge_e": 0.36, "volume_Å³": 18.3, "moment_μB": 0.0}, "moving_most_across_the_top": "N, 6.8 Å from the guest", "at_the_end": {"neighbours": {"Ru": {"count": 6, "shortest_Å": 2.6, "mean_Å": 2.83}, "W": {"count": 3, "shortest_Å": 2.8, "mean_Å": 2.94}}, "charge_e": 0.4, "volume_Å³": 18.1, "moment_μB": 0.0}, "jump_Å": 2.89, "neighbours_left_behind": 6, "other_atoms_that_moved_over_1_Å": ["W 2.6", "Ru 1.7", "Ru 1.3", "Ru 1.2", "Ru 1.2", "Ru 1.1"], "band": [[0.0, 0.0], [0.4, 0.95], [0.7, 1.33], [0.8, 1.13], [1.0, 0.94], [1.2, 1.78], [1.4, 1.79], [1.6, 1.83], [2.7, 1.84], [2.8, 2.22], [2.9, 2.13]], "other_bands'_tops_eV": ["2.72", "4.46 (unfinished)", "5.96 (unfinished)"], "proposed_paths_that_gave_no_band": 1, "moved_with_spin": false, "rise_in_the_cell's_pressure_from_start_to_top_GPa": -1.57}, "notes_on_the_results": {"doubts": ["The motion across the top is chiefly that of other atoms, so the barrier of the hopping atom's own step may differ.", "The end lies under 0.05 eV below the top, on the band or in the single points, so the guest may fall straight back."]}}], "run_times": ["a search for paths on the learned potential PET-MAD-S 1.6 (109 atoms): 4,465 s on 16 vCPUs (Intel Xeon).", "r²SCAN relaxations and elastic bands in our DFT code, for a guest in a void, 17 runs (109 atoms): 47 to 237 s each on one H100.", "searches for saddles and their ends with a learned potential, and not DFT, 8 runs (109 atoms): 47 to 110 s each on one shared H100.", "searches for lower electronic states, and single points in r²SCAN, PBEsol and RPBE, in our DFT code, 7 runs (108 to 109 atoms): 50 to 140 s each on one H100.", "a search for paths on the learned potential PET-MAD-S 1.6, 3 runs (109 atoms): 2,143 to 3,047 s each on 4 vCPUs (AMD EPYC).", "r²SCAN relaxation of an element's crystal in our DFT code (2 atoms): 33 s on 8 vCPUs (AMD EPYC).", "PBEsol relaxation of an element's crystal in our DFT code (2 atoms): 26 s on 8 vCPUs (AMD EPYC).", "RPBE relaxation of an element's crystal in our DFT code (2 atoms): 28 s on 8 vCPUs (AMD EPYC).", "searches for lower electronic states, and single points in r²SCAN, PBEsol and RPBE, in our DFT code, 2 runs (108 atoms): 39 to 40 s each on one H200."]}